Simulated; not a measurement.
{"title": "Diffusion of Nb through Hf, by vacancies", "series": ["Guests in Hf, on the host's site", "Nb in elemental metals, on the host's site"], "method": "Plane-wave PAW DFT in our DFT code, in a neutral periodic cell of the ideal crystal, of fixed size, at 0 K, with no zero-point energy or spin–orbit coupling. The learned potential PET-MAD-S 1.6 proposed starting structures, and gives none of the values. r²SCAN relaxed them with quicker settings: a 2×2×2 k-mesh, a smearing of 0.2 eV, coarser grids, larger cores for a host's late metals, and plane waves that fade out around 390 eV. r²SCAN's energies are single points at those structures, on a 5×5×5 mesh (interpolated from a coarser one) with that cutoff at 390 eV and a search for lower electronic and magnetic states, and are extrapolated from a smearing of 0.1 eV to none. PBEsol, RPBE and optB86b-vdW gave single points on the coarse mesh, with spin only where r²SCAN has moments and with those structures stretched to each one's own lattice, and take r²SCAN's correction for the mesh.", "search": "The potential found 10 forms and tried 67 paths between them. r²SCAN then made 11 relaxations, screened the saddles that could matter by single points, and made 4 climbing-image elastic bands, from bent starts. No saddle's vibrations were calculated. The search allows one vacancy, within 5.7 Å of the guest, and at most one host atom on a wrong site, so it leaves out clusters of vacancies. This is diffusion through the perfect lattice, while in a real film grain boundaries are often much faster.", "definitions": "The migration barrier is the highest saddle of the lowest path found on which the guest can travel without end, over the defect's lowest form. The pair has to travel as a whole, so the vacancy must also get round the guest, or leave it and come back. A binding energy is positive where the two attract. The activation energies are the highest saddle over the lone guest on its site, with and without the cost of making the vacancy, and hold at low temperature while few guests are paired. But where a vacancy costs less than the binding energy, most guests on these sites are paired in equilibrium, so the one with equilibrium vacancies counts from the pair, and equals the migration barrier. Clusters aren't allowed for. A guest that prefers another sort of site has to pay that difference too. A removed host atom joins the host. A relaxation volume is by how much the defect would swell the crystal at a fixed shape (which the bulk modulus also assumes), and directions are on the conventional cell's three axes.", "known_errors": "Against measurements, the main method's activation energies were 7% off on average (0.23 eV, and at worst 32% too low, for Pt in Pt) for self-diffusion in 9 metals, and 6% off on average (0.22 eV, and at worst 17% too high, for Al in Zr) for 14 solutes in Ni, W, Ti and Zr. Differences between guests in one host were off by 0.28 eV, which is 74% of their mean size, and 10 of the 11 over 0.3 eV had the right sign. That misses our mark for the differences. The barrier wasn't checked apart from the other terms. In tests, a final mesh 1.6 times as dense moved 9 barriers by 0.01 eV on average (0.4% of their size, and 0.03 eV at most), and 21 vacancies' formation energies by 0.03 eV on average (1.4% of their size, and 0.13 eV at most). Cells of twice the size moved 14 barriers by 0.09 eV on average (3.0% of their size, and 0.39 eV at most), and 12 vacancies' formation energies by 0.07 eV on average (2.3% of their size, and 0.29 eV at most). VASP in our DFT code's place moved 7 barriers by 0.01 eV on average (0.3% of their size, and 0.02 eV at most), and 4 vacancies' formation energies by 0.01 eV on average (0.3% of their size, and 0.02 eV at most). The search can miss a lower path or form. Of 53 routes that a test searched again, twice as hard and with other potentials, 4 ended with a saddle or a resting form over 0.1 eV lower, and 2 with one that much higher, by up to 23% of the barrier. Binding energies are less sure in proportion. The denser mesh moved 7 of them by 0.03 eV on average (9% of their size, and 0.06 eV at most), and the larger cells moved 10 by 0.04 eV (10%, and 0.14 eV at most).", "host": {"name": "Hf", "structure": "hexagonal close-packed", "space_group": "P6_3/mmc (194)", "r²SCAN lattice constants, Å": [3.199, 3.199, 5.047], "r²SCAN bulk modulus, GPa": 110, "supercell": "96 sites, at least 12.79 Å from their images"}, "values": {"migration barrier, eV": {"r²SCAN": 0.83, "PBEsol": 0.74, "RPBE": 0.77, "optB86b-vdW": 0.74}, "vacancy's formation energy, eV": {"r²SCAN": 2.52, "PBEsol": 2.35, "RPBE": 2.24, "optB86b-vdW": 2.32}, "activation energy with equilibrium vacancies, eV": {"r²SCAN": 3.23, "PBEsol": 3.01, "RPBE": 2.91, "optB86b-vdW": 2.97}, "binding energy of the lowest pair, eV": {"r²SCAN": 0.13, "PBEsol": 0.09, "RPBE": 0.1, "optB86b-vdW": 0.09}, "activation energy at a fixed concentration of vacancies, eV": {"r²SCAN": 0.71, "PBEsol": 0.65, "RPBE": 0.67, "optB86b-vdW": 0.65}, "r²SCAN binding energy of a pair 5.54 Å apart, partly with the quicker settings, eV": 0.01, "the path's highest hop that moves the guest": {"in which": "the guest moves 1.74 Å", "its top over the lowest pair, eV": {"r²SCAN": 0.83, "PBEsol": 0.74, "RPBE": 0.77, "optB86b-vdW": 0.74}}, "directions": "That barrier is for travel within the (0 0 1) plane or any equivalent. A vacancy that goes further than 5.7 Å from the guest wasn't tried, and might open more directions at that barrier.", "migration barrier in all three dimensions (an upper bound), eV": {"r²SCAN": 0.88, "PBEsol": 0.81, "RPBE": 0.8, "optB86b-vdW": 0.81}, "agreement": "r²SCAN, PBEsol, RPBE and optB86b-vdW put the migration barrier from 0.74 to 0.83 eV, a spread of 11% of r²SCAN's value."}, "rates": {"about": "Each is log₁₀ of a rate in s⁻¹, as ν exp(−E/kT) with that functional's energy. ν is 3.7 THz, the frequency in a sine-shaped well of the limiting hop's r²SCAN height, length and mass. That leaves out the entropy and the number of equivalent hops, which can add two or more decades, and an error of 0.1 eV is 0.75 decades at 400 °C.", "one pair's passages over the highest saddle": {"100 °C": {"r²SCAN": 1.3, "PBEsol": 2.6, "RPBE": 2.2, "optB86b-vdW": 2.5}, "400 °C": {"r²SCAN": 6.3, "PBEsol": 7.0, "RPBE": 6.8, "optB86b-vdW": 7.0}, "800 °C": {"r²SCAN": 8.7, "PBEsol": 9.1, "RPBE": 9.0, "optB86b-vdW": 9.1}}, "one guest atom's, with equilibrium vacancies": {"100 °C": {"r²SCAN": -31.0, "PBEsol": -28.0, "RPBE": -26.8, "optB86b-vdW": -27.6}, "400 °C": {"r²SCAN": -11.6, "PBEsol": -9.9, "RPBE": -9.2, "optB86b-vdW": -9.7}, "800 °C": {"r²SCAN": -2.6, "PBEsol": -1.5, "RPBE": -1.1, "optB86b-vdW": -1.4}}}, "the lowest form, in r²SCAN": {"form": "The guest is on a site of Hf, 0.08 Å from its centre. Empty site: Hf (3.3 Å from the guest).", "guest's nearest atoms' distances, Å": {"Hf": [3.08, 3.08, 3.09, 3.09, 3.09, 3.09, 3.09, 3.1, 3.13, 3.18, 3.26]}, "guest's moment, μB": 0.0, "relaxation volume, Å³": -12.4, "atoms around the guest (x y z from it, Å)": "Hf -1.50 -0.96 2.51; Hf -1.50 -0.96 -2.51; Hf 1.62 2.63 0.00; Hf 0.07 1.77 2.53; Hf 0.07 1.77 -2.53; Hf 1.65 -0.93 2.45; Hf 1.65 -0.93 -2.45; Hf -1.53 2.70 0.00; Hf -3.13 -0.04 0.00; Hf -1.51 -2.79 0.00; Hf 1.69 -2.79 0.00"}, "the highest saddle, in r²SCAN": {"on a hop in which": "the guest moves 1.74 Å", "guest's nearest atoms' distances, Å": {"Hf": [2.69, 2.93, 2.94, 3.03, 3.03, 3.15]}, "guest's moment, μB": 0.0, "relaxation volume, Å³": -13.1, "atoms around the guest (x y z from it, Å)": "Hf 0.50 2.64 0.00; Hf 0.57 -1.33 -2.55; Hf 0.57 -1.33 2.55; Hf -1.03 1.46 -2.45; Hf -1.03 1.45 2.45; Hf 0.55 -3.10 0.00; Hf 2.11 1.46 -2.44; Hf 2.11 1.46 2.44"}, "path": {"about": "Energies here are r²SCAN's with the quicker settings, over form A, which is the lowest with the final ones. These hops can be repeated without end, and each round advances the guest by 2.77 Å along [1 -1 0] on average.", "forms": {"A": {"energy, eV": 0.0, "form": "The guest is on a site of Hf, 0.08 Å from its centre. Empty site: Hf (3.3 Å from the guest)."}, "B": {"energy, eV": 0.77, "form": "The guest lies off the sites, 1.62 Å from the nearest. Empty sites: Hf (1.6 Å from the guest), Hf (1.7 Å from the guest)."}, "C": {"energy, eV": 0.06, "form": "The guest is on a site of Hf, 0.09 Å from its centre. Empty site: Hf (3.2 Å from the guest)."}}, "hops": [{"from": "A", "to": "B", "in which": "the guest moves 1.74 Å", "top, eV": 0.81}, {"from": "B", "to": "A", "in which": "the guest moves 1.74 Å", "top, eV": 0.81}, {"from": "A", "to": "C", "in which": "an atom of Hf moves 2.99 Å", "top, eV": 0.77}, {"from": "C", "to": "A", "in which": "an atom of Hf moves 2.99 Å", "top, eV": 0.77}, {"from": "A", "to": "A", "in which": "an atom of Hf moves 3.07 Å", "top, eV": 0.68}]}, "run_times": ["r²SCAN relaxation of the perfect supercell, in our DFT code (96 atoms): 105 s on 16 vCPUs (AMD EPYC).", "r²SCAN single points at the full cutoff, on the fine mesh with a search for lower electronic states, and on the coarse mesh, in our DFT code, 2 runs (95 to 96 atoms): 1,105 to 1,167 s each on 32 vCPUs (AMD EPYC).", "single points in PBEsol, RPBE, optB86b-vdW, in our DFT code, 2 runs (95 to 96 atoms): 333 to 343 s each on 8 vCPUs (AMD EPYC).", "relaxations of a reference crystal or molecule in each functional, in our DFT code, 4 runs (1 to 2 atoms): 5 to 14 s each on 8 vCPUs (AMD EPYC).", "a search for forms and paths with the learned potential PET-MAD-S 1.6, which only proposes structures (95 atoms): 1,019 s on 8 vCPUs (AMD EPYC).", "a stretch of the search for the lowest path, which is many r²SCAN relaxations and elastic bands, in our DFT code (95 atoms): 180 s on one H100.", "r²SCAN single points at the full cutoff, on the fine mesh with a search for lower electronic states, and on the coarse mesh, in our DFT code, 7 runs (95 to 96 atoms): 52 to 99 s each on one H100.", "single points in PBEsol, RPBE, optB86b-vdW, in our DFT code, 2 runs (95 to 96 atoms): 14 to 75 s each on one H100.", "a search for single sites' forms with the learned potential PET-MAD-S 1.6, which only proposes structures, 2 runs (95 to 96 atoms): 41 to 109 s each on 4 vCPUs (AMD EPYC, Intel Xeon).", "r²SCAN relaxations of one site, in our DFT code, 2 runs (95 to 96 atoms): 364 to 444 s each on 8 vCPUs (AMD EPYC, AMD EPYC 9755)."]}